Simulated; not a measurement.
{"formula": "CuAs2O4", "space_group": "P4_2/mbc", "property": "the electronic and static permittivities, Born charges and optical vibrations at Γ", "method": {"name": "the dielectric response, starting from the crystal as relaxed in r²SCAN+U (U = 3 eV on Cu)", "program": "our DFT code", "run_in": "r²SCAN+U, with HSE06's ε∞", "as_run": ["Our DFT code calculated the vibrations at Γ and the Born charges in r²SCAN+U, from the forces and the Berry phases with atoms moved, for the relaxed crystal, in its magnetic order. Perturbation theory here doesn't take that functional with spin, so the electronic permittivity is HSE06's, on the same structure. In our tests HSE06's electronic permittivity was 5% below the measured one in MnO, and 7 to 25% below PBEsol+U's in four oxides."], "by_quantity": ["birefringence: HSE06, on the structure from r²SCAN+U, of the electrons alone, at long wavelengths; in size", "electronic permittivity: HSE06, on the structure from r²SCAN+U", "refractive index: HSE06, on the structure from r²SCAN+U, of the electrons alone, at long wavelengths"], "in_general": "Perturbation theory gives the electronic permittivity and, except in most magnets, the Born charges. Where it can't take the ground state's functional, another stands in. Harmonic vibrations give the ions' part. Against measurements, r²SCAN's electronic permittivity was typically 5% off (HSE06's 2%), at worst 31% high or 66% low, and the top frequency 3%. Across 120 crystals, r²SCAN's static permittivity was typically 4% off below 20, and 21% above. Our DFT code gives the electrons' response and force constants. A repeat uses VASP. Our own scripts take slopes where runs give only forces or Berry phases, impose symmetry and sum rules, find the modes, and apply Gonze and Lee's formulas."}, "notes": ["Our DFT code calculated the vibrations at Γ and the Born charges in r²SCAN+U, from the forces and the Berry phases with atoms moved, for the relaxed crystal, in its magnetic order. Perturbation theory here doesn't take that functional with spin, so the electronic permittivity is HSE06's, on the same structure. In our tests HSE06's electronic permittivity was 5% below the measured one in MnO, and 7 to 25% below PBEsol+U's in four oxides."], "values": {"electronic_permittivity": "3.6 (in HSE06, on the structure from r²SCAN+U)", "static_permittivity": 7.4, "refractive_index": "1.899 (in HSE06, on the structure from r²SCAN+U)", "birefringence": "0.2 (in HSE06, on the structure from r²SCAN+U)", "lowest_optical_vibration_at_Γ_in_cm⁻¹": "34 (in r²SCAN+U)", "highest_vibration_at_Γ_without_the_longitudinal_shift_in_cm⁻¹": "798 (in r²SCAN+U)", "highest_vibration_at_Γ_with_the_longitudinal_shift_in_cm⁻¹": 798}, "structure": {"cell": {"a": 8.648, "c": 5.553}, "sites": [["Cu", "4d", 0, 0.5, 0.25], ["As", "8h", 0.1598, 0.2022, 0], ["O", "8g", 0.2031, 0.7031, 0.25], ["O", "8h", 0.1235, 0.4031, 0]], "relaxed_in": "r²SCAN+U (U = 3 eV on Cu)", "starting_structure": "a measured one from the Crystallography Open Database"}, "notes_on_the_results": {"notes": ["Electronic permittivity ε∞, with the ions held: 3.35 in the plane of a and b and 4.12 along c, with a mean of 3.60. Well below the gap and above the vibrations, the mean gives a refractive index of 1.899, and the birefringence is 0.200, with the higher index for a field along c.", "Born charges in e, as means over directions: Cu +2.08 (principal values +1.85, +2.16 and +2.25), As +2.73 (principal values +1.64, +2.90 and +3.67), O1 −2.03 (principal values −3.86, −1.62 and −0.62), O2 −1.74 (principal values −2.81, −1.47 and −0.95).", "Static permittivity, with the ions free and the cell held: 6.26 in the plane of a and b and 9.57 along c, with a mean of 7.36. Of the 3.76 that the ions add to the mean, 1.61 comes from the vibration at 485 cm⁻¹ (kinetic energy 85% O and 14% As), 0.38 from that at 69 cm⁻¹ (47% As, 31% Cu and 22% O) and 0.35 from that at 381 cm⁻¹ (82% O and 17% As). The polar vibrations' mean frequency, weighted by what each adds and taken over inverse squares, is 166 cm⁻¹.", "Optical vibrations at Γ, without the longitudinal shift, run from 34 to 798 cm⁻¹, and number 81. The lowest one's kinetic energy is 72% As and 28% O, and the highest one's 89% O and 11% As. With the field that a long polar wave brings, the polar vibrations reach 782 cm⁻¹ at most, so the highest frequency is still the 798 of one that isn't polar.", "For comparison, the crystal was relaxed again and calculated wholly in PBEsol, with a U of 7 eV on Cu. Its volume there is 0.5% smaller. That gives a mean electronic permittivity of 4.22 and a static one of 8.53, with the lowest vibration at 26 cm⁻¹."]}, "run_times": {"this_calculation": ["Our DFT code, r²SCAN+U finite-difference Γ-point phonons with their ground state (28 atoms, 54 k-points, spin-polarised): 9.6 min on 16 vCPUs (AMD EPYC).", "Our DFT code, r²SCAN+U single point with Berry-phase polarisation, 14 runs (28 atoms, 96 k-points, spin-polarised): 85 s to 6.8 min each on 16 vCPUs, summing to 50 min.", "Our DFT code, HSE06 single point (28 atoms, 12 k-points, spin-polarised): 4.2 min on 16 vCPUs (Intel Xeon).", "Our DFT code, HSE06 DFPT permittivity and Born charges with their ground state (28 atoms, 12 k-points, spin-polarised): 21 min on 32 vCPUs (Intel Xeon).", "Our DFT code, PBEsol+U single point, 2 runs (28 atoms, 24 k-points, spin-polarised): 17 to 18 s each on 4 vCPUs (Intel Xeon).", "Our DFT code, PBEsol+U search for the lowest filling of the orbitals (28 atoms, 8 k-points, spin-polarised, light settings): 3.0 min on 4 vCPUs (Intel Xeon).", "Our DFT code, PBEsol+U relaxation, 2 runs (28 atoms, spin-polarised): 21 s (24 k-points, 7 steps) and 25 s (90 k-points, 2 steps) on 16 vCPUs (Intel Xeon).", "Our DFT code, PBEsol+U single point with band energies, 2 runs (28 atoms, 90 k-points, spin-polarised): 12 s (bands at 25 k-points) and 23 s (bands at 6 k-points) on 16 vCPUs.", "Our DFT code, PBEsol+U DFPT Γ-point phonons, permittivity and Born charges with their ground state (28 atoms, 54 k-points, 96-point k-mesh for the field's response in a reduced basis, spin-polarised): 51 min on 16 vCPUs (Intel Xeon).", "Together these used 42 vCPU-hours."]}}